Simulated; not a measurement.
{"reaction": "NbBr5 + H2O → NbBr4(OH) + HBr", "what": "Exchange of Br in niobium pentabromide with H2O, in the gas", "ligands": {"OH": "hydroxo"}, "about": "Each species is calculated as one uncharged molecule in vacuum, in its lowest form found, whatever its form in a real solid, liquid or vapour. Molecules are chosen to fill series, and some have never been made.", "series": ["Exchange of X in NbX5 with H2O, in the gas"], "method": {"program": "The DFT code, in Gaussian basis sets, with all electrons and scalar relativity (X2C).", "structures": "Shapes, conformers and spins were searched with the learned potential OrbMol-v2. The lowest few of each spin were then relaxed in PBE0-D3(BJ), which also gave the harmonic vibrations. That used x2c-TZVPPall on C and H, and the energies' basis on other atoms.", "energies": "Single points on those structures, each with a search for lower electronic states, in x2c-TZVPPall (quadruple zeta from K on) with added diffuse functions, and with no counterpoise correction. Open shells are unrestricted, and so is a singlet where that lowers it. Each species has the spin that is lowest in ωB97M-V, which is the main method. ωB97M(2) is a double hybrid.", "CCSD(T)": "On restricted Hartree–Fock orbitals, in x2c-TZVPPall, plus MP2's change on going to x2c-QZVPPall with added diffuse functions. Hf to Hg instead have cc-pwCVTZ-PP and cc-pwCVQZ-PP, with core potentials. The valence is correlated, with any shells just under it, and the rest is frozen. It isn't extrapolated to a complete basis.", "thermal_terms": "An ideal gas at 1 bar, of rigid rotors with PBE0-D3(BJ)'s unscaled harmonic vibrations. The entropy of modes under about 100 cm⁻¹ is damped by Grimme's formula. Only one conformer counts, so entropies and free energies of floppy molecules are rough. All the methods share these terms, and the spin–orbit shift.", "charges_and_bond_orders": "Intrinsic charges and spin populations come from the DFT code's own form of intrinsic atomic orbitals, and bond orders are Wiberg–Mayer indices in similar orbitals.", "spin_orbit_coupling": "Its shift is that of self-consistent two-component PBE0, in a triple-zeta basis with spin–orbit core potentials on heavy atoms. A light degenerate radical has its first-order lowering instead, and a free F, Cl or Br atom has its hydride's shift plus that lowering (an atom's from the DFT code's built-in PBE atom)."}, "check_against_measurements": "This reaction counts as unchecked, as the check had too few cases like it. On 30 measured exchange enthalpies (nearly all the mean, per ligand, of replacing all of a centre's halides, methyls or hydrides with HF or water), ωB97M-V is off by a mean of 5 kJ/mol (11%), and passes the marks that were set beforehand.", "check_of_the_search": "Of 139 random reactions that were searched again, with 2.5 times the effort and other random starts, 0 of 263 species and 2 of 32 saddles came out over 4 kJ/mol lower. The largest fall in a barrier was 41 kJ/mol (13%). The reaction enthalpies moved by a mean of 0.1 kJ/mol (0.04%). That leaves out 1 whose repeat hadn't ended.", "products_less_reactants": {"enthalpy_at_298_K_kJ_per_mol": {"ωB97M-V": -4.2, "PBE0-D3(BJ)": 10.2, "r²SCAN-D4": 2.6, "ωB97M(2)": 8.0, "CCSD(T)": 6.6}, "agreement": "The 5 values disagree on its sign. They span 14 kJ/mol, or 345% of ωB97M-V's.", "its_parts_kJ_per_mol": {"ωB97M-V electronic energy": 5.1, "spin–orbit shift": 0.6, "PBE0-D3(BJ) zero-point energy": -8.3, "heating to 298 K": -1.6}, "PBE0-D3(BJ)_entropy_at_298_K_J_per_mol_K": 13, "ωB97M-V_Gibbs_energy_at_1_bar_kJ_per_mol": {"298 K": -8, "500 K": -12, "700 K": -16}, "D3(BJ)_dispersion's_part_of_PBE0's_value_kJ_per_mol": 5.1}, "barrier": {"path": "One step, in the reactant's spin, in which one molecule of the co-reactant binds to the centre, and passes a hydrogen to the leaving ligand's donor atom. No other mechanism was searched, and one may be faster. Any complex of the two reactants isn't calculated here. Where a Lewis acid meets a base such as NH3 or H2O, the barrier from their complex can be higher by 100 kJ/mol or more.", "search": "It's the lowest found in 16 tries with the learned potential OrbMol-v2, refined in PBE0-D3(BJ). It was followed downhill to both sides in PBE0-D3(BJ) too.", "check_against_measurements": "This kind of step is unchecked, as the check had no such case. A check on 9 measured activation energies (of β-hydride elimination from alkyls of B, Al and Ga, and of the decay of SiH4, Si2H6 and GeH4) missed its marks, as only 5 gave a saddle in PBE0. With ωB97M-V added for such saddles, 9 of the same cases give one, and ωB97M-V is off by a mean of 10 kJ/mol (6.3%), and most on Si2H6, whose saddle lies under its products. Its changes between like molecules are 83% off, and too few are clear for a verdict.", "from_the_separate_reactants_to_the_saddle_without_tunnelling": {"enthalpy_at_298_K_kJ_per_mol": {"ωB97M-V": 17.9, "PBE0-D3(BJ)": 18.6, "r²SCAN-D4": 8.5, "ωB97M(2)": 21.9, "CCSD(T)": 20.2}, "agreement": "The 5 values agree on its sign. They span 13 kJ/mol, or 75% of ωB97M-V's.", "its_parts_kJ_per_mol": {"ωB97M-V electronic energy": 28.5, "spin–orbit shift": 0.5, "PBE0-D3(BJ) zero-point energy": -5.5, "heating to 298 K": -5.6}, "PBE0-D3(BJ)_entropy_at_298_K_J_per_mol_K": -143, "ωB97M-V_Gibbs_energy_at_1_bar_kJ_per_mol": {"298 K": 61, "500 K": 91, "700 K": 120}, "D3(BJ)_dispersion's_part_of_PBE0's_value_kJ_per_mol": -11.0}, "saddle_in_PBE0-D3(BJ)": {"imaginary_wavenumber_cm⁻¹": 490, "breaking": [{"bond": "O–H", "length_Å": 1.44, "order": 0.24}, {"bond": "Nb–Br", "length_Å": 3.052, "order": 0.23}], "forming": [{"bond": "Br–H", "length_Å": 1.547, "order": 0.68}, {"bond": "Nb–O", "length_Å": 2.012, "order": 0.69}], "moving_hydrogen's_intrinsic_charge_e": 0.23, "centre's_intrinsic_charge_e": 1.22, "atoms_Å": "Nb 0.000 0.000 0.000; Br -0.635 0.988 -2.122; Br 0.088 1.892 1.466; Br -2.268 -0.701 0.582; Br 2.411 0.055 -0.613; Br -0.034 -2.637 -1.536; O 0.556 -1.598 1.088; H 0.300 -2.462 -0.035; H 1.508 -1.662 1.221"}}, "rates": {"method": "Transition-state theory for this one path, with no tunnelling or recrossing, for a free precursor molecule in 100 Pa of the co-reactant. It's capped where the step or its reverse would outrun the collisions of hard spheres 5 Å across. Where the two bind by over about 90 kJ/mol, most of the precursor can be held as their complex, and reacts more slowly than this. It's the forward rate alone, in the high-pressure limit, so a small molecule at a reactor's pressure can be far slower, and a surface far faster. The rates aren't checked against measurements, and an error of 10 kJ/mol changes one 8-fold at 300 °C. The methods share their entropies, whose error can be tenfold too, and isn't in the spread.", "200 °C": {"log10_of_the_rate_per_s": {"ωB97M-V": 0.4, "PBE0-D3(BJ)": 0.4, "r²SCAN-D4": 1.5, "ωB97M(2)": 0.0, "CCSD(T)": 0.2}, "spread_across_methods_in_powers_of_ten": 1.5, "in_ωB97M-V": {"set_by": "the saddle", "ΔH_kJ_per_mol": 18, "log10_of_the_prefactor_of_exp(−ΔH/RT)_per_s": 2.4}}, "300 °C": {"log10_of_the_rate_per_s": {"ωB97M-V": 0.8, "PBE0-D3(BJ)": 0.8, "r²SCAN-D4": 1.7, "ωB97M(2)": 0.5, "CCSD(T)": 0.6}, "spread_across_methods_in_powers_of_ten": 1.2, "in_ωB97M-V": {"set_by": "the saddle", "ΔH_kJ_per_mol": 19, "log10_of_the_prefactor_of_exp(−ΔH/RT)_per_s": 2.5}}, "400 °C": {"log10_of_the_rate_per_s": {"ωB97M-V": 1.1, "PBE0-D3(BJ)": 1.1, "r²SCAN-D4": 1.8, "ωB97M(2)": 0.8, "CCSD(T)": 0.9}, "spread_across_methods_in_powers_of_ten": 1.0, "in_ωB97M-V": {"set_by": "the saddle", "ΔH_kJ_per_mol": 20, "log10_of_the_prefactor_of_exp(−ΔH/RT)_per_s": 2.7}}}, "species": [{"species": "NbBr5", "name": "niobium pentabromide", "formula": "Br5Nb", "spin": "singlet", "starts_relaxed": {"by the learned potential": 16, "by DFT, until clearly higher": 3}, "in_PBE0-D3(BJ)": {"bonds_to_the_centre": [{"ligand": "Br", "count": 3, "distances_Å": {"Nb–Br": 2.417}, "bond_order": 1.09, "relaxed_force_constant_N_per_m": 175, "ligand's_intrinsic_charge_e": -0.19}, {"ligand": "Br", "count": 2, "distances_Å": {"Nb–Br": 2.469}, "bond_order": 0.98, "relaxed_force_constant_N_per_m": 170, "ligand's_intrinsic_charge_e": -0.26}], "angles_degrees": {"Br–Nb–Br": [90, 120, 180]}, "centre's_charge_e": {"intrinsic": 1.08, "Bader": 2.16}, "dipole_moment_D": 0.01, "highest_filled_level_eV": -8.23, "orbital_gap_eV": 3.97, "zero_point_energy_kJ_per_mol": 11.9, "entropy_at_298_K_J_per_mol_K": 443, "strongest_harmonic_infrared_bands_[cm⁻¹,km/mol]": [[100, 2], [120, 1], [297, 168], [318, 166]], "atoms_Å": "Nb 0.000 0.000 0.000; Br -0.764 1.151 -1.984; Br -0.033 2.130 1.247; Br -1.604 -0.932 1.549; Br 2.368 -0.218 0.436; Br 0.034 -2.129 -1.248"}}, {"species": "H2O", "name": "water", "formula": "H2O", "smiles": "O", "spin": "singlet"}, {"species": "NbBr4(OH)", "name": "tetrabromo(hydroxo)niobium", "formula": "HBr4NbO", "spin": "singlet", "starts_relaxed": {"by the learned potential": 24, "by DFT, until clearly higher": 4}, "in_PBE0-D3(BJ)": {"bonds_to_the_centre": [{"ligand": "Br", "count": 2, "distances_Å": {"Nb–Br": 2.425}, "bond_order": 1.06, "relaxed_force_constant_N_per_m": 179, "ligand's_intrinsic_charge_e": -0.23}, {"ligand": "Br", "count": 1, "distances_Å": {"Nb–Br": 2.505}, "bond_order": 0.88, "relaxed_force_constant_N_per_m": 146, "ligand's_intrinsic_charge_e": -0.34}, {"ligand": "Br", "count": 1, "distances_Å": {"Nb–Br": 2.46}, "bond_order": 0.99, "relaxed_force_constant_N_per_m": 179, "ligand's_intrinsic_charge_e": -0.25}, {"ligand": "OH", "count": 1, "distances_Å": {"Nb–O": 1.862}, "bond_order": 1.09, "relaxed_force_constant_N_per_m": 350, "ligand's_intrinsic_charge_e": -0.25}], "angles_degrees": {"Br–Nb–Br": [90, 92, 118, 175], "Br–Nb–O": [87, 89, 121]}, "centre's_charge_e": {"intrinsic": 1.29, "Bader": 2.36}, "dipole_moment_D": 1.11, "highest_filled_level_eV": -8.19, "orbital_gap_eV": 4.01, "zero_point_energy_kJ_per_mol": 44.3, "entropy_at_298_K_J_per_mol_K": 446, "strongest_harmonic_infrared_bands_[cm⁻¹,km/mol]": [[288, 172], [328, 63], [352, 111], [592, 285], [3865, 176]], "atoms_Å": "Nb 0.000 0.000 0.000; Br -1.770 -1.069 -1.269; Br 1.721 -1.025 -1.504; Br 0.715 2.219 -0.668; Br -1.595 0.907 1.639; O 0.849 -0.896 1.394; H 1.620 -1.451 1.244"}}, {"species": "HBr", "name": "hydrogen bromide", "formula": "HBr", "smiles": "Br", "spin": "singlet"}], "run_times": ["search over shapes, conformers and spins, with the learned potential OrbMol-v2, 4 runs (2 to 7 atoms): 10 to 30 s each on 4 vCPUs (AMD EPYC).", "PBE0-D3(BJ) relaxations and vibrations, in the DFT code, 2 runs (6 to 7 atoms): 1,033 to 1,380 s each on 8 vCPUs (AMD EPYC).", "single points in four functionals, with PBE0's charges and bond orders, in the DFT code, 3 runs (6 to 9 atoms): 169 to 253 s each on 8 vCPUs (AMD EPYC).", "PBE0-D3(BJ) relaxations and vibrations, in the DFT code, 2 runs (2 to 3 atoms): 6 to 7 s each on 4 vCPUs (AMD EPYC).", "single points in four functionals, with PBE0's charges and bond orders, in the DFT code, 2 runs (2 to 3 atoms): 10 to 13 s each on 4 vCPUs (AMD EPYC).", "PBE0 single points without and with spin–orbit coupling, in the DFT code, 4 runs (2 to 7 atoms): 3 to 51 s each on 4 vCPUs (AMD EPYC).", "CCSD(T) in a triple-zeta basis, and MP2 in a quadruple-zeta one, in the DFT code, 2 runs (6 to 7 atoms): 254 to 318 s each on 16 vCPUs (AMD EPYC, Intel Xeon).", "CCSD(T) in a triple-zeta basis, and MP2 in a quadruple-zeta one, in the DFT code, 2 runs (2 to 3 atoms): 3 s each on 4 vCPUs (AMD EPYC).", "search for the saddle point, with the learned potential OrbMol-v2 (9 atoms): 138 s on 4 vCPUs (AMD EPYC).", "PBE0-D3(BJ) saddle search and vibrations, in the DFT code (9 atoms): 2,003 s on 8 vCPUs (AMD EPYC).", "PBE0 single points without and with spin–orbit coupling, in the DFT code (9 atoms): 38 s on 8 vCPUs (AMD EPYC).", "CCSD(T) in a triple-zeta basis, and MP2 in a quadruple-zeta one, in the DFT code (9 atoms): 21 s on one H200."]}